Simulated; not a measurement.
{"formula": "YNi3Rh2", "space_group": "Cmmm", "property": "optical response and colour of a metal", "method": {"name": "r²SCAN", "program": "dft", "known_error": "In our tests on 21 metals, its reflectance near 633 nm missed the measured one by 4 percentage points in the median, but by 19 to 28 in copper, TiN and AuAl₂, and in an earlier test by 38 in VN."}, "notes": ["The spectrum is that of independent particles, without local fields or spin–orbit coupling. The free electrons' damping isn't calculated, but taken as 0.1 eV. The transitions between bands are smeared by 0.1 eV, and their lifetimes, which would smooth peaks and dips, are left out.", "A reflectance is a flat surface's at normal incidence, and the colour is that of its mirror reflection in daylight. They and ε are means over polarisations. The film is free-standing and has that mean ε, and the sunlight is AM1.5G. The sphere is far smaller than the wavelength, and a value for a range is a mean over photon energy.", "The lowest plasmon is taken as the first energy at which ε₁ rises through zero with an ε₂ under 2, or under 5 if that zero is sharp. The strongest peak of energy loss can lie far higher. Over 8 eV ε₁ often grazes zero, so the plasmon can be many eV wide, and another zero could have counted. Its energy hasn't been tested against measurement."], "values": {"unscreened_plasma_energy_of_free_electrons_eV": 4.52, "least_unscreened_plasma_energy_over_polarisations_eV": 4.14, "polarisation_of_plasmon_and_onset": "along c", "lowest_plasmon_eV": 9.26, "interband_onset_eV": null, "reflectance_percent": {"450 nm": 63, "550 nm": 67, "633 nm": 67, "650 nm": 67}, "permittivity_at_633_nm": {"ε1": -11, "ε2": 26}, "interband_ε2": {"0.5 eV": 99, "0.75 eV": 75, "1 eV": 60, "1.25 eV": 38, "1.5 eV": 31, "2 eV": 25, "3 eV": 13, "5 eV": 5.6}, "plasmonic_quality_−ε1/ε2_at_633_nm": 0.42, "colour_CIELAB": {"L*": 85, "a*": 0, "b*": 3, "C*": 3}, "sunlight_absorbed_by_an_opaque_piece_percent": 31, "daylight_through_a_10_nm_film_percent": 19, "width_of_hyperbolic_range_eV": 0.0, "absorption_of_a_small_sphere_in_water_um2_per_um3": {"400 to 700 nm": 14, "700 to 1350 nm": 3.5}, "mean_interband_ε2_from_800_to_2500_nm": 58}, "structure": {"cell": {"a": 5.193, "b": 8.464, "c": 3.973}, "sites": [["Y", "2a", 0, 0, 0], ["Ni", "2c", 0.5, 0, 0.5], ["Ni", "4i", 0, 0.3437, 0], ["Rh", "4f", 0.25, 0.25, 0.5]], "relaxed_in": "r²SCAN", "starting_structure": "a guess, made by putting other elements into another crystal's structure, and relaxing or resizing it with learned potentials"}, "ground_state": {"method": "r²SCAN", "program": "dft", "energy_above_hull_meV_per_atom": 37, "magnetic_order": "none"}, "notes_on_the_results": {"notes": ["The free electrons' plasma energy is 4.52 eV (4.7 along a, 4.1 along b and 4.7 along c). The plasmon is given for light polarised along c, where the crystal conducts best. With the transitions between bands, the lowest plasmon lies at 9.26 eV, where that polarisation's ε₁ rises through zero and ε₂, with the free electrons' part, is 1.6.", "For light polarised along c, the ε₂ of the transitions between bands is already over 1 at 0.3 eV, the lowest energy that is looked at, so no onset is given. A clear window, in which it stays under 1 just above the plasmon, is looked for only where the plasmon lies under 5 eV.", "At 633 nm, depending on the polarisation, it reflects 66% along a, 65% along b and 68% along c, a contrast of 3 points.", "The absorption of a small sphere of it in water has no strong, clear peak between 0.5 and 5 eV, but rises to 95 μm² per μm³ by 5 eV. The sphere's plasmon needs ε₁ near −3.5 and a small ε₂."]}, "run_times": {"this_property": ["r²SCAN single point with independent-particle optics (6 atoms, 756 k-points, 109 bands, k·p interpolation between the k-points): 1.8 min on 4 vCPUs (AMD EPYC)."]}}